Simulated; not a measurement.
{"material": "amorphous SiO₂/largely crystalline HfO₂ with an oxide layer of 75% Tm and 25% Po", "family": "dipole layers between amorphous silica and largely crystalline hafnia", "design": {"dopant": "Po", "codopant": "Tm", "share": 75}, "added_cations_1e14_per_cm2": {"Po": 1.81, "Tm": 5.44}, "method": "Learned potentials made this structure. NEP89 quenched the two films, and PET-MAD relaxed them, and then, with every mass set to 25 u, melted the middle of the stack at 5000 K, held it at 3200 K for 4.5 ps, cooled it to 1400 K in 9 ps and then to 100 K, and relaxed it. r²SCAN in our DFT code at 500 eV (PAW, Γ point, dipole correction) then relaxed it for up to 12 steps, towards 0.12 eV/Å. Atoms tagged 0 stayed where the potentials put them, and those tagged 2 moved as one body. The undoped stacks' and crystalline oxides' values were calculated beforehand in our DFT code, with the same PAW files. A threshold shift is the vacuum step of a blank, which is the same stack with a layer of HfO₂, less this stack's. The learned potential is poor for open 4f shells, so it melted Lu in place of Tm, and only the DFT relaxation tells the two apart. There Tm is trivalent, with its 4f electrons held in the core, so their levels are left out of the gap.", "check_against_measurements": "This method missed its check: for six elements, differences between mean shifts were 0.32 V off, where 0.25 was allowed and predicting no change gives 0.44. That supports a large change's direction, and not its size. The other quantities are unchecked. No measured shift was compared for Po. No measured shift was compared for Tm.", "limits": "There is no silicon channel, gate metal or fixed charge, and the layer was put at the interface by hand. The potentials have no explicit long-range electrostatics. PET-MAD's energies favour large dipoles more than r²SCAN's do, so it probably exaggerates differences between layers. The slab's free faces can set its gap. The melt's height is fixed by an assumed volume for each oxide, which the added thickness mostly repeats.", "note": "This is one small glass. Its step scatters from glass to glass by 0.6 to 1.2 V, depending on the layer, so only the mean of many is a prediction. A state's shares are as our DFT code divides it among the atoms, and another division would give other shares.", "caution": "Some of these results are doubtful; see the notes after them.", "zero_of_the_shifts": "The blank only adds HfO₂ to HfO₂, which should shift nothing, yet its vacuum step lies 0.26 ± 0.05 V from that of the stack with no layer, for an unknown cause. So the zero of these shifts is unsure by about that much, and those from the blank were mostly more negative than the measured ones.", "threshold_shift_of_all_cells_V": {"mean": -0.529, "standard_error": 0.073, "cells": 125, "mean_from_the_stack_with_no_layer": -0.262}, "r2SCAN": {"vacuum_step_hafnia_less_silica_eV": -1.276, "slab_gap_eV": 3.608, "highest_filled_state_shares": {"O": 0.95, "Si": 0.0, "Hf": 0.05, "Tm": 0.0, "Po": 0.0}, "lowest_empty_state_shares": {"O": 0.5, "Si": 0.01, "Hf": 0.09, "Tm": 0.02, "Po": 0.38}, "threshold_shift_V": -0.404, "largest_force_left_eV_per_angstrom": 0.078, "dopants": {"Po": {"effective_coordination_number": 3.77, "oxygen_bond_angstrom": 2.094, "share_of_its_oxygens_on_Si": 0.22, "share_of_its_oxygens_on_Hf": 0.67}, "Tm": {"effective_coordination_number": 5.02, "oxygen_bond_angstrom": 2.203, "share_of_its_oxygens_on_Si": 0.7, "share_of_its_oxygens_on_Hf": 0.3}}, "Si_O_Si_bridges": 37, "oxygens_on_one_Si": 23, "O_O_bonds": 0}, "structure_from_the_learned_potentials": {"cell_angstrom": [10.5, 10.5, 30.0], "elements": "O O Si O O Si O Si Si O O O Si O O O O O O O O O O Si O O O O O Si Si O Si Si O O O O Si O O O O Si Si O Si Si Si O O Si Si O Si O O O Si O O O Si O Si O O Si O O O Si O O Hf O O O Hf O Hf O O O O O O Hf O O Hf O O O O O Hf O Hf O Hf O Hf O Hf Hf O Hf Hf Hf O Hf O O Hf O O Hf O Hf O Hf O O O O O O O O Hf Hf O Hf O O O O Hf O Hf O O O O O O O O O O O O Tm O O O Tm Tm Tm Po O Tm Po Tm", "tags": "101110010000011110111100011001100101111000100010100000101101001000011010121221211211122112111121122211222212222121212122112212211112111222211212111111111111111111111", "positions_angstrom": [[7.14, 6.466, 11.338], [4.267, 9.809, 9.102], [3.144, 0.459, 12.149], [0.748, 3.858, 14.599], [1.99, 9.99, 12.935], [1.011, 0.326, 7.054], [6.202, 9.382, 7.181], [0.824, 10.036, 14.171], [4.406, 6.244, 7.523], [1.91, 1.123, 5.953], [3.037, 5.492, 7.914], [6.726, 3.792, 5.494], [10.164, 8.204, 6.942], [1.032, 6.307, 10.42], [0.252, 0.97, 14.465], [3.342, 1.843, 12.897], [8.275, 3.133, 11.937], [7.624, 4.59, 7.912], [2.181, 8.686, 10.431], [7.065, 9.082, 11.719], [10.41, 3.937, 17.195], [2.589, 0.72, 10.649], [8.337, 10.475, 8.172], [10.288, 6.881, 9.483], [7.386, 8.302, 9.22], [1.772, 3.929, 9.611], [7.183, 10.314, 15.836], [5.408, 3.419, 7.775], [9.9, 5.67, 8.477], [6.456, 9.901, 17.282], [6.173, 10.491, 11.948], [10.489, 1.35, 7.76], [3.357, 1.663, 6.48], [1.673, 4.804, 10.946], [8.288, 2.269, 6.84], [0.534, 4.279, 11.965], [3.066, 4.838, 11.745], [1.012, 6.446, 13.404], [7.65, 7.846, 10.765], [9.252, 4.658, 5.99], [2.946, 2.609, 7.761], [0.332, 9.541, 6.329], [0.58, 6.373, 16.166], [2.288, 4.052, 8.089], [7.985, 3.82, 6.522], [8.599, 2.178, 9.476], [7.56, 2.5, 10.687], [4.647, 9.438, 7.561], [2.719, 9.952, 9.631], [0.233, 6.815, 6.307], [1.908, 10.267, 8.279], [6.268, 4.406, 8.765], [8.918, 1.454, 8.078], [4.84, 5.424, 6.157], [3.922, 4.334, 15.956], [10.433, 8.205, 8.556], [10.057, 1.253, 17.216], [6.499, 3.694, 10.179], [7.622, 9.087, 7.835], [4.284, 8.583, 14.509], [4.16, 0.255, 6.708], [5.475, 5.844, 8.732], [0.329, 4.911, 13.461], [4.175, 7.852, 7.314], [10.364, 5.351, 6.945], [8.543, 8.26, 6.782], [1.026, 4.237, 7.088], [1.041, 5.1, 17.036], [9.279, 5.362, 13.725], [4.233, 2.712, 5.564], [10.225, 8.956, 13.541], [5.255, 3.833, 6.179], [2.913, 10.481, 19.386], [6.714, 0.835, 24.446], [7.225, 2.588, 20.473], [6.717, 4.334, 24.456], [1.463, 0.833, 24.447], [0.241, 0.665, 20.692], [2.758, 9.575, 24.078], [8.111, 2.718, 15.308], [7.053, 6.097, 20.4], [9.484, 2.583, 22.687], [5.528, 0.856, 20.772], [3.457, 5.71, 19.579], [6.419, 0.338, 13.499], [9.156, 7.835, 24.499], [6.762, 6.081, 22.494], [3.899, 3.72, 13.252], [5.662, 4.421, 20.785], [6.759, 9.584, 22.489], [9.989, 2.431, 15.652], [0.412, 4.554, 20.822], [0.378, 7.719, 20.791], [5.684, 7.801, 20.871], [6.763, 2.591, 22.492], [6.084, 2.682, 18.877], [9.701, 4.329, 19.251], [1.511, 6.079, 22.494], [2.761, 2.578, 24.08], [6.715, 7.836, 24.448], [9.48, 0.658, 18.983], [8.206, 4.428, 20.709], [8.01, 9.581, 24.073], [4.231, 9.577, 22.687], [0.097, 0.832, 22.973], [8.011, 2.581, 24.077], [4.2, 2.883, 15.309], [8.011, 6.082, 24.08], [2.76, 6.076, 24.082], [0.096, 7.832, 22.974], [3.904, 7.829, 24.504], [1.48, 9.608, 20.355], [3.909, 4.327, 24.506], [5.43, 9.468, 18.888], [5.345, 7.829, 22.977], [7.724, 10.095, 18.388], [4.233, 6.079, 22.694], [6.844, 9.624, 20.366], [1.463, 7.828, 24.45], [0.1, 4.332, 22.977], [2.835, 7.968, 20.411], [4.314, 7.704, 19.118], [9.156, 0.829, 24.498], [9.482, 9.583, 22.681], [5.797, 3.68, 13.252], [3.904, 0.824, 24.5], [1.513, 2.588, 22.493], [8.341, 5.71, 18.536], [3.484, 2.783, 18.876], [5.836, 6.294, 18.79], [4.726, 4.269, 18.934], [5.35, 4.331, 22.981], [7.363, 6.913, 14.696], [4.482, 1.087, 18.974], [5.175, 4.77, 16.906], [4.236, 2.581, 22.693], [1.509, 9.58, 22.49], [9.159, 4.33, 24.5], [5.345, 0.829, 22.974], [3.756, 5.278, 14.642], [1.731, 6.15, 20.467], [1.466, 4.331, 24.455], [6.048, 8.351, 16.768], [9.484, 6.082, 22.69], [2.565, 4.587, 16.848], [4.567, 10.163, 11.906], [3.314, 7.761, 17.392], [5.37, 0.69, 17.149], [8.077, 0.711, 20.623], [8.117, 7.94, 19.971], [6.669, 1.14, 10.931], [8.699, 7.78, 16.756], [1.461, 9.227, 15.446], [9.582, 7.233, 14.811], [0.888, 5.651, 18.613], [9.394, 7.568, 10.746], [8.875, 2.582, 19.16], [0.944, 8.046, 11.949], [6.356, 8.818, 14.562], [7.448, 4.876, 12.719], [9.672, 7.636, 18.543], [0.168, 9.474, 18.715], [6.288, 1.74, 15.16], [2.813, 7.603, 15.431], [6.891, 6.422, 16.814]]}, "structure_after_r2SCAN": {"cell_angstrom": [10.5, 10.5, 30.0], "elements": "O O Si O O Si O Si Si O O O Si O O O O O O O O O O Si O O O O O Si Si O Si Si O O O O Si O O O O Si Si O Si Si Si O O Si Si O Si O O O Si O O O Si O Si O O Si O O O Si O O Hf O O O Hf O Hf O O O O O O Hf O O Hf O O O O O Hf O Hf O Hf O Hf O Hf Hf O Hf Hf Hf O Hf O O Hf O O Hf O Hf O Hf O O O O O O O O Hf Hf O Hf O O O O Hf O Hf O O O O O O O O O O O O Tm O O O Tm Tm Tm Po O Tm Po Tm", "tags": "101110010000011110111100011001100101111000100010100000101101001000011010121221211211122112111121122211222212222121212122112212211112111222211212111111111111111111111", "positions_angstrom": [[7.164, 6.546, 11.423], [4.267, 9.809, 9.102], [3.234, 0.588, 12.119], [1.015, 4.027, 14.583], [2.082, 10.136, 12.907], [1.011, 0.326, 7.054], [6.202, 9.382, 7.181], [0.951, 10.227, 14.165], [4.406, 6.244, 7.523], [1.91, 1.123, 5.953], [3.037, 5.492, 7.914], [6.726, 3.792, 5.494], [10.164, 8.204, 6.942], [1.063, 6.364, 10.405], [0.364, 1.167, 14.435], [3.442, 1.975, 12.87], [8.327, 3.276, 11.91], [7.624, 4.59, 7.912], [2.208, 8.763, 10.43], [7.136, 9.173, 11.714], [10.608, 4.229, 17.182], [2.663, 0.813, 10.616], [8.337, 10.475, 8.172], [10.288, 6.881, 9.483], [7.386, 8.302, 9.22], [1.803, 3.96, 9.624], [7.405, 10.564, 15.801], [5.408, 3.419, 7.775], [9.9, 5.67, 8.477], [6.694, 10.161, 17.257], [6.242, 10.586, 11.946], [10.489, 1.35, 7.76], [3.357, 1.663, 6.48], [1.738, 4.876, 10.934], [8.288, 2.269, 6.84], [0.609, 4.369, 11.973], [3.135, 4.905, 11.733], [1.118, 6.59, 13.359], [7.669, 7.898, 10.776], [9.252, 4.658, 5.99], [2.946, 2.609, 7.761], [0.332, 9.541, 6.329], [0.813, 6.623, 16.101], [2.288, 4.052, 8.089], [7.985, 3.82, 6.522], [8.599, 2.178, 9.476], [7.601, 2.59, 10.69], [4.647, 9.438, 7.561], [2.741, 10.02, 9.627], [0.233, 6.815, 6.307], [1.908, 10.267, 8.279], [6.268, 4.406, 8.765], [8.918, 1.454, 8.078], [4.84, 5.424, 6.157], [4.072, 4.591, 15.939], [10.433, 8.205, 8.556], [10.325, 1.554, 17.209], [6.499, 3.73, 10.183], [7.622, 9.087, 7.835], [4.51, 8.85, 14.562], [4.16, 0.255, 6.708], [5.475, 5.844, 8.732], [0.492, 5.046, 13.453], [4.175, 7.852, 7.314], [10.364, 5.351, 6.945], [8.543, 8.26, 6.782], [1.026, 4.237, 7.088], [1.231, 5.397, 17.036], [9.448, 5.447, 13.79], [4.233, 2.712, 5.564], [10.343, 9.129, 13.577], [5.255, 3.833, 6.179], [3.166, 10.764, 19.35], [6.96, 1.152, 24.417], [7.453, 2.874, 20.443], [6.963, 4.652, 24.427], [1.709, 1.15, 24.418], [0.489, 0.979, 20.658], [3.004, 9.893, 24.048], [8.297, 2.972, 15.3], [7.262, 6.393, 20.382], [9.73, 2.9, 22.658], [5.759, 1.161, 20.727], [3.662, 6.007, 19.552], [6.52, 0.486, 13.477], [9.402, 8.152, 24.47], [7.008, 6.399, 22.465], [3.996, 3.843, 13.277], [5.875, 4.733, 20.757], [7.005, 9.902, 22.46], [10.191, 2.669, 15.627], [0.651, 4.856, 20.788], [0.593, 8.027, 20.746], [5.884, 8.106, 20.839], [7.009, 2.909, 22.463], [6.306, 3.0, 18.846], [9.909, 4.624, 19.25], [1.757, 6.396, 22.465], [3.007, 2.896, 24.051], [6.961, 8.153, 24.419], [9.728, 0.951, 18.964], [8.429, 4.726, 20.699], [8.256, 9.899, 24.044], [4.477, 9.895, 22.658], [0.343, 1.15, 22.944], [8.257, 2.898, 24.048], [4.276, 3.104, 15.34], [8.257, 6.399, 24.05], [3.006, 6.394, 24.053], [0.342, 8.149, 22.944], [4.15, 8.146, 24.475], [1.717, 9.914, 20.317], [4.155, 4.645, 24.477], [5.683, 9.76, 18.835], [5.591, 8.147, 22.948], [7.989, 10.341, 18.351], [4.479, 6.397, 22.665], [7.071, 9.917, 20.34], [1.709, 8.146, 24.42], [0.346, 4.65, 22.948], [3.054, 8.272, 20.36], [4.534, 8.002, 19.076], [9.401, 1.147, 24.469], [9.728, 9.9, 22.652], [5.904, 3.723, 13.308], [4.149, 1.141, 24.471], [1.759, 2.906, 22.464], [8.571, 6.021, 18.545], [3.696, 3.069, 18.863], [6.041, 6.576, 18.761], [4.925, 4.56, 18.912], [5.596, 4.649, 22.952], [7.527, 7.032, 14.681], [4.715, 1.386, 18.928], [5.352, 5.023, 16.86], [4.482, 2.899, 22.664], [1.755, 9.897, 22.461], [9.405, 4.647, 24.471], [5.591, 1.147, 22.945], [3.902, 5.492, 14.597], [1.949, 6.467, 20.444], [1.712, 4.649, 24.426], [6.295, 8.597, 16.757], [9.729, 6.399, 22.661], [2.76, 4.886, 16.881], [4.641, 10.268, 11.895], [3.506, 8.037, 17.357], [5.616, 0.972, 17.114], [8.307, 0.997, 20.59], [8.327, 8.231, 20.005], [6.717, 1.235, 10.939], [8.931, 7.996, 16.718], [1.649, 9.472, 15.435], [9.757, 7.382, 14.802], [1.043, 6.036, 18.581], [9.399, 7.593, 10.743], [9.098, 2.872, 19.146], [0.968, 8.175, 11.924], [6.582, 9.01, 14.554], [7.559, 4.993, 12.844], [9.862, 7.955, 18.531], [0.422, 9.766, 18.683], [6.459, 1.962, 15.111], [3.014, 7.884, 15.408], [7.121, 6.651, 16.82]]}, "notes_on_the_results": {"known_limit": "Where our DFT code holds a lanthanide's 4f shell in the core, it uses pslibrary's PAW files with an added f projector. That projector was set by agreement with VASP, so a repeat in VASP isn't wholly independent. "}, "run_times": ["melt and quench of 2 cells with the learned potential PET-MAD, 64 runs (165 atoms): 2,279 to 7,648 s each on 4 vCPUs (AMD EPYC, Intel Xeon).", "r²SCAN relaxation in our DFT code, 127 runs (165 atoms): 363 to 1,879 s each on 16 vCPUs (AMD EPYC, Intel Xeon).", "HSE06 single point in our DFT code, 4 runs (165 atoms): 775 to 1,304 s each on 16 vCPUs (AMD EPYC, Intel Xeon)."]}